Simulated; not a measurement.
{"formula": "Sc4CoIr2", "space_group": "R-3m", "property": "Bader charges", "method": {"name": "r²SCAN, with Bader's analysis of the density", "program": "our DFT code", "known_error": "In our tests on over 100 crystals, our DFT code's and VASP's mean charges of an element differed by 0.01 e in the median, and by about 0.3 e at most, in perchlorates, where our DFT code's match a calculation with all the electrons."}, "notes": ["A Bader charge is not an oxidation state: in a salt it's usually smaller, and in an alloy it also counts how the atoms share the space.", "Our own script averages the atoms' charges, and gives any maximum of the density on a bond between two like atoms of a non-metal or metalloid to those atoms.", "Electrons between the atoms, as in an electride, count as an atom's unless the density has a maximum there.", "The values leave out spin–orbit coupling.", "The remaining notes are on the crystal's structure and ground state.", "r²SCAN puts the magnetic metals Cr, Fe and Co too low in energy beside many of their compounds, so one that has been made can seem unstable, most of all where that element is among its competing phases.", "r²SCAN can give a metal moments that are too large, or that the real one lacks, and can choose the wrong order."], "caution": "The crystal's structure or ground state is in some doubt; see the notes after the results.", "values": {"mean_charges_e": {"Sc": 1.5, "Co": -0.8, "Ir": -2.6}, "mean_basin_volumes_Å3": {"Sc": 11.3, "Co": 17.3, "Ir": 33.0}}, "structure": {"cell": {"a": 4.502, "c": 21.918}, "sites": [["Sc", "6c", 0, 0, 0.126], ["Sc", "6c", 0, 0, 0.3768], ["Co", "3a", 0, 0, 0], ["Ir", "6c", 0, 0, 0.252]], "relaxed_in": "r²SCAN", "starting_structure": "a calculated one from the Alexandria database"}, "ground_state": {"method": "r²SCAN", "program": "our DFT code", "energy_above_hull_meV_per_atom": 50, "magnetic_order": "antiferromagnetic"}, "notes_on_the_results": {"notes": ["The remaining notes are on the crystal's structure and ground state.", "In its magnetic order, a distortion strains the crystal by up to 0.5%, which is averaged out in the structure that is given.", "Spin–orbit coupling takes the ground state's density of states at the Fermi level from 0.56 to 0.67 per eV per atom."]}, "run_times": {"this_property": ["Our DFT code, r²SCAN single point with Bader charges, 2 runs (14 atoms, 432 k-points, spin-polarised): 82 s each on 16 vCPUs (AMD EPYC)."]}}